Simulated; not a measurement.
{"formula": "Y2MoO3(SeO3)3", "space_group": "P-1", "property": "electric field gradients and quadrupole couplings", "method": {"name": "r²SCAN", "program": "dft", "known_error": "In our tests on 74 crystals, 83 quadrupole couplings of various elements lay typically 10% from the measured ones, and within 25% four times in five, though small ones can be far off."}, "notes": ["The gradients are for atoms at rest. Vzz is the tensor's principal value of largest size. A coupling is the size of eQVzz/h, for the isotope's tabulated quadrupole moment Q (Stone, IAEA, INDC(NDS)-0833, 2021). A site's number counts its element's sites in the structure's order.", "The remaining notes are on the crystal's structure and ground state.", "In a wide-gap oxide of Ti, V, Nb, Ta, Mo or W, the gap in r²SCAN is typically 0 to 15% below the measured edge of absorption, by our tests."], "values": {"sites": {"Y1": {"Vzz_1e21_V_per_m2": 2.1, "asymmetry": 0.4}, "Y2": {"Vzz_1e21_V_per_m2": 5.69, "asymmetry": 0.17}, "Mo": {"Vzz_1e21_V_per_m2": 10.1, "asymmetry": 0.72, "isotope": "95Mo", "quadrupole_coupling_size_MHz": 5.38, "highest_NQR_line_MHz": 1.49}, "Se1": {"Vzz_1e21_V_per_m2": -37.3, "asymmetry": 0.25}, "Se2": {"Vzz_1e21_V_per_m2": -35.8, "asymmetry": 0.09}, "Se3": {"Vzz_1e21_V_per_m2": -38.5, "asymmetry": 0.2}, "O1": {"Vzz_1e21_V_per_m2": 13.7, "asymmetry": 0.17, "Vzz_axis": "towards a neighbouring Se", "isotope": "17O", "quadrupole_coupling_size_MHz": 8.49, "highest_NQR_line_MHz": 2.53}, "O2": {"Vzz_1e21_V_per_m2": 13.7, "asymmetry": 0.32, "Vzz_axis": "towards a neighbouring Se", "isotope": "17O", "quadrupole_coupling_size_MHz": 8.51, "highest_NQR_line_MHz": 2.5}, "O3": {"Vzz_1e21_V_per_m2": 13.1, "asymmetry": 0.21, "Vzz_axis": "towards a neighbouring Se", "isotope": "17O", "quadrupole_coupling_size_MHz": 8.1, "highest_NQR_line_MHz": 2.41}, "O4": {"Vzz_1e21_V_per_m2": 14.5, "asymmetry": 0.2, "Vzz_axis": "towards a neighbouring Se", "isotope": "17O", "quadrupole_coupling_size_MHz": 8.98, "highest_NQR_line_MHz": 2.67}, "O5": {"Vzz_1e21_V_per_m2": 13.2, "asymmetry": 0.4, "Vzz_axis": "towards a neighbouring Se", "isotope": "17O", "quadrupole_coupling_size_MHz": 8.14, "highest_NQR_line_MHz": 2.37}, "O6": {"Vzz_1e21_V_per_m2": -1.86, "asymmetry": 0.44, "Vzz_axis": "at 85° to its shortest bond (to Mo)", "isotope": "17O", "quadrupole_coupling_size_MHz": 1.15, "highest_NQR_line_MHz": 0.334}, "O7": {"Vzz_1e21_V_per_m2": 13.8, "asymmetry": 0.18, "Vzz_axis": "towards a neighbouring Se", "isotope": "17O", "quadrupole_coupling_size_MHz": 8.54, "highest_NQR_line_MHz": 2.54}, "O8": {"Vzz_1e21_V_per_m2": 2.29, "asymmetry": 0.33, "Vzz_axis": "at 33° to its shortest bond (to Mo)", "isotope": "17O", "quadrupole_coupling_size_MHz": 1.41, "highest_NQR_line_MHz": 0.416}, "O9": {"Vzz_1e21_V_per_m2": 13.8, "asymmetry": 0.32, "Vzz_axis": "towards a neighbouring Se", "isotope": "17O", "quadrupole_coupling_size_MHz": 8.56, "highest_NQR_line_MHz": 2.52}, "O10": {"Vzz_1e21_V_per_m2": 13.7, "asymmetry": 0.09, "Vzz_axis": "towards a neighbouring Se", "isotope": "17O", "quadrupole_coupling_size_MHz": 8.5, "highest_NQR_line_MHz": 2.55}, "O11": {"Vzz_1e21_V_per_m2": 13.8, "asymmetry": 0.11, "Vzz_axis": "towards a neighbouring Se", "isotope": "17O", "quadrupole_coupling_size_MHz": 8.56, "highest_NQR_line_MHz": 2.56}, "O12": {"Vzz_1e21_V_per_m2": 2.36, "asymmetry": 0.43, "Vzz_axis": "at 50° to its shortest bond (to Mo)", "isotope": "17O", "quadrupole_coupling_size_MHz": 1.46, "highest_NQR_line_MHz": 0.424}}}, "structure": {"cell": {"a": 6.513, "b": 7.086, "c": 10.783, "alpha": 84.84, "beta": 73.19, "gamma": 86.46}, "sites": [["Y", "2i", 0.2027, 0.1825, 0.1686], ["Y", "2i", 0.2676, 0.3608, 0.4909], ["Mo", "2i", 0.2782, 0.1077, 0.7946], ["Se", "2i", 0.2026, 0.6604, 0.2167], ["Se", "2i", 0.2123, 0.8599, 0.5064], ["Se", "2i", 0.3424, 0.6368, 0.8578], ["O", "2i", 0.0402, 0.1916, 0.393], ["O", "2i", 0.0593, 0.8723, 0.1959], ["O", "2i", 0.0816, 0.6001, 0.3816], ["O", "2i", 0.1, 0.4996, 0.149], ["O", "2i", 0.1775, 0.8287, 0.8208], ["O", "2i", 0.2133, 0.1665, 0.9549], ["O", "2i", 0.2817, 0.0381, 0.5831], ["O", "2i", 0.3062, 0.3255, 0.7011], ["O", "2i", 0.3585, 0.662, 0.5403], ["O", "2i", 0.4269, 0.3453, 0.2706], ["O", "2i", 0.4499, 0.7282, 0.9617], ["O", "2i", 0.4533, 0.9752, 0.2323]], "relaxed_in": "r²SCAN", "starting_structure": "a measured one from the Crystallography Open Database"}, "ground_state": {"method": "r²SCAN", "program": "dft", "energy_above_hull_meV_per_atom": 0, "magnetic_order": "none"}, "notes_on_the_results": {"notes": ["By Löwdin's projections, O11's p orbital along the axis of Vzz holds 1.40 electrons, and the two across it 1.78 each on average; O4's p orbital along the axis of Vzz holds 1.39 electrons, and the two across it 1.78 each on average; O9's p orbital along the axis of Vzz holds 1.40 electrons, and the two across it 1.78 each on average. These counts move charge from anions to cations, so they compare only between sites with like neighbours, and to about 0.03 electron. In our tests such counts followed large changes of a gradient, but not always those of about 10%."]}, "run_times": {"this_property": ["r²SCAN single point with electric field gradients (36 atoms, 90 k-points): 24 s on 16 vCPUs (AMD EPYC).", "r²SCAN single point (36 atoms, 90 k-points): 29 s on 16 vCPUs (AMD EPYC).", "Together these used 14 vCPU-minutes."]}}